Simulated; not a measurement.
{"formula": "Cs2CuSe2", "space_group": "C2/m", "property": "relaxed structure and formation energy", "method": {"name": "r²SCAN+rVV10", "program": "dft"}, "notes": ["A learned potential took the relaxation's first steps, and DFT finished it. No distortion of lower symmetry was looked for, except any that an order of spins or orbitals brings, so the crystal may be unstable against one.", "The hull is built from a list of measured and predicted phases of these elements, in the same method. Most of those were relaxed by a learned potential and then loosely by DFT, which in a few left the potential's cell as it was.", "In our tests the cohesive energies of 22 transition metals missed by 0.4 eV per atom on average, and a compound carries its elements' errors in proportion.", "The states at the Fermi level are averaged over about 0.1 eV.", "A label such as Cs1 counts that element's sites, in the structure's order.", "The formation energy is relative to bcc Cs, fcc Cu and trigonal Se.", "Our list of phases has no other structure of this formula, so none was compared."], "values": {"formation_energy_eV_per_atom": -0.937, "energy_above_hull_meV_per_atom": 33, "cohesive_energy_eV_per_atom": 3.16, "band_gap_eV": 0.0, "states_at_fermi_level_per_eV_per_atom": 0.36, "unenhanced_sommerfeld_coefficient_mJ_per_K2_per_mol_of_atoms": 0.84, "density_g_per_cm3": 4.86, "volume_Å3_per_atom": 33.3, "magnetic_order": "none", "dimensions_of_bonding": 3, "is_polar": false, "nearest_neighbours_Å": {"Cu–Se": 2.27, "Cs–Se": 3.63}, "neighbours": {"Cs1": "6 Se at 3.64 to 3.76 Å and 2 Cu at 3.67 Å [distorted CsSe₆ trigonal prism]", "Cs2": "7 Se (2 at 3.63, 3 at 3.66 and 2 at 3.75 Å) and 2 Cu at 3.67 Å", "Cu": "3 Se (1 at 2.27 and 2 at 2.34 Å) [CuSe₃ trigonal plane]", "Se1": "2 Cu at 2.34 Å (117° apart) and 6 Cs (2 at 3.63, 1 at 3.64 and 3 at 3.66 Å)", "Se2": "1 Cu at 2.27 Å and 7 Cs at 3.65 to 3.76 Å"}, "shortest_distances_of_other_pairs_Å": {"Cs–Cs": 3.92, "Cu–Cu": 4.0}, "lowest_mixture_of_other_formulas": [{"formula": "CsCuSe", "space_group": "Cmcm", "share_of_atoms": 0.6, "formation_energy_eV_per_atom": -0.83, "structure_is_from": "Alexandria"}, {"formula": "Cs2Se2", "space_group": "Pbam", "share_of_atoms": 0.4, "formation_energy_eV_per_atom": -1.179, "structure_is_by_analogy": true}], "energy_above_that_mixture_meV_per_atom": 33}, "structure": {"cell": {"a": 13.381, "b": 3.995, "c": 13.171, "beta": 108.96}, "sites": [["Cs", "4i", 0.0918, 0, 0.4104], ["Cs", "4i", 0.3417, 0, 0.8813], ["Cu", "4i", 0.4012, 0, 0.2022], ["Se", "4i", 0.0656, 0, 0.8733], ["Se", "4i", 0.3407, 0, 0.3448]], "relaxed_in": "r²SCAN+rVV10", "before_relaxation": {"source": "a calculated one from the Alexandria database", "space_group": "C2/m", "cell": {"a": 13.668, "b": 4.075, "c": 13.453, "beta": 108.88}, "sites": [["Cs", "4i", 0.0907, 0, 0.4102], ["Cs", "4i", 0.341, 0, 0.8827], ["Cu", "4i", 0.4023, 0, 0.2046], ["Se", "4i", 0.064, 0, 0.8703], ["Se", "4i", 0.3407, 0, 0.3451]]}}, "notes_on_the_results": {"notes": ["Through its 3 Se, Cu shares corners with 2 Cu (Cu–Se–Cu 117°). That count leaves out Cs.", "No lower state came from starting with parallel or opposed spins."], "on_the_method": {"known_error": "On compounds with a large volume per atom in our tests, it missed measured formation enthalpies by 0.06 eV per atom and volumes by 1.7% on average. Its competing phases and elements may have used any of our builds. Put on one zero, their energies agreed within 0.13 meV per atom in nine of ten, but about one magnetic run in fifty ended in another state."}}, "run_times": {"relaxation_and_ground_state": ["The learned potential PET-MAD, first guess at the structure, which DFT may not use (10 atoms): 12 s on 4 vCPUs (AMD EPYC).", "r²SCAN+rVV10 single point (10 atoms, 36 k-points, spin-polarised): 15 s on 4 vCPUs (AMD EPYC).", "r²SCAN+rVV10 single point, 12 runs: from 6 s (10 atoms, 120 k-points, light settings) to 1.7 min (20 atoms, 72 k-points, spin-polarised, light settings) on 16 vCPUs, summing to 5.2 min.", "r²SCAN+rVV10 relaxation (10 atoms, 135 k-points, 5 steps): 16 s on 16 vCPUs (Intel Xeon).", "r²SCAN+rVV10 single point with band energies (10 atoms, 144 k-points, bands at 232 k-points): 35 s on 16 vCPUs (Intel Xeon).", "Together these used 98 vCPU-minutes."]}}